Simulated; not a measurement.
{"formula": "Ba2SrTaO6", "space_group": "C2/m", "property": "electric field gradients and quadrupole couplings", "method": {"name": "r²SCAN", "program": "dft", "known_error": "In our tests on 74 crystals, none a known magnet or with a U, 83 quadrupole couplings lay typically 10% from the measured ones, but small ones can be far off, and in four salts with nearly degenerate d orbitals Fe's Mössbauer splittings were mostly 1.6 to 3 times too large."}, "notes": ["The gradients are for atoms at rest. Vzz is the tensor's principal value of largest size. A coupling is the size of eQVzz/h, for the isotope's tabulated quadrupole moment Q (Stone, IAEA, INDC(NDS)-0833, 2021). A site's number counts its element's sites in the structure's order.", "Spin–orbit coupling is left out, which can move the gradients at and beside Ta. In our tests it moved some heavy elements' by next to nothing, and Bi's in Bi₂Se₃ by over half.", "The gradients are those of the magnetic state, whose order, uneven filling of the orbitals or slight distortion can give a site a gradient or an asymmetry that the structure's symmetry forbids. Where it makes a site's atoms differ, the largest is given. An NQR line leaves out the hyperfine field of that order, which would split it.", "The remaining notes are on the crystal's structure and ground state.", "r²SCAN can give a metal moments that are too large, or that the real one lacks, and can choose the wrong order."], "caution": "Some of these results are doubtful; see the notes after them.", "values": {"sites": {"Ba": {"Vzz_1e21_V_per_m2": -5.06, "asymmetry": 0.87, "isotope": "137Ba", "quadrupole_coupling_size_MHz": 28.8, "highest_NQR_line_MHz": 16.1}, "Sr": {"Vzz_1e21_V_per_m2": -3.7, "asymmetry": 0.04, "isotope": "87Sr", "quadrupole_coupling_size_MHz": 27.3, "highest_NQR_line_MHz": 4.55}, "Ta": {"Vzz_1e21_V_per_m2": -3.44, "asymmetry": 0.46, "isotope": "181Ta", "quadrupole_coupling_size_MHz": 264, "highest_NQR_line_MHz": 55.3}, "O1": {"Vzz_1e21_V_per_m2": -3.45, "asymmetry": 0.35, "Vzz_axis": "towards a neighbouring Ta", "isotope": "17O", "quadrupole_coupling_size_MHz": 2.14, "highest_NQR_line_MHz": 0.626}, "O2": {"Vzz_1e21_V_per_m2": -2.89, "asymmetry": 0.93, "Vzz_axis": "towards a neighbouring Ta", "isotope": "17O", "quadrupole_coupling_size_MHz": 1.79, "highest_NQR_line_MHz": 0.479}}}, "structure": {"cell": {"a": 10.536, "b": 6.101, "c": 6.205, "beta": 124.66}, "sites": [["Ba", "4i", 0.2458, 0, 0.7349], ["Sr", "2a", 0, 0, 0], ["Ta", "2d", 0, 0.5, 0.5], ["O", "4i", 0.2792, 0, 0.1965], ["O", "8j", 0.0478, 0.2709, 0.3276]], "relaxed_in": "r²SCAN", "starting_structure": "a calculated one from the Alexandria database"}, "ground_state": {"method": "r²SCAN", "program": "dft", "energy_above_hull_meV_per_atom": 79, "magnetic_order": "ferromagnetic", "kind_of_order_is_decided_in_this_method": false}, "notes_on_the_results": {"notes": ["By Löwdin's projections, O1's p orbital along the axis of Vzz holds 1.69 electrons, and the two across it 1.61 each on average; O2's p orbital along the axis of Vzz holds 1.68 electrons, and the two across it 1.62 each on average. These counts move charge from anions to cations, so they compare only between sites with like neighbours, and to about 0.03 electron. In our tests an imbalance of under 0.2 electron followed the gradient poorly.", "At Ba, Sr and Ta, a coarser mesh of k-points may change the gradient by up to a quarter, or by 0.04 × 10²¹ V/m² where it is small.", "Where the asymmetry is near 1, Vzz's sign and axis say little.", "The remaining notes are on the crystal's structure and ground state.", "The magnetic order is undecided, since the lowest states are too close to rank with confidence.", "The crystal's carriers and moments are those of holes in its anions' p bands. A functional without exact exchange spreads such holes too far, and so can a hybrid on the same symmetric structure. A real crystal would probably trap them, on single anions or in bonds between two, and not be a magnetic metal."]}, "run_times": {"this_property": ["r²SCAN single point with electric field gradients, 2 runs (10 atoms, spin-polarised): 52 s (1,210 k-points) and 2.4 min (2,548 k-points) on 16 vCPUs (AMD EPYC).", "r²SCAN single point (10 atoms, 8×8×8 k-mesh, spin-polarised): 42 s on 16 vCPUs (AMD EPYC).", "Together these used 63 vCPU-minutes."]}}